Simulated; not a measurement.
{"formula": "Y2MgAu4Si3", "space_group": "P-4m2", "property": "Mössbauer parameters", "of": {"nucleus": "197Au"}, "method": {"name": "r²SCAN", "program": "dft", "known_error": "Those of linear gold(I) were 11 to 38% too small, and those of square-planar gold(III) up to 1.9 mm/s off, most of all where the measured one is near zero."}, "notes": ["Spin–orbit coupling is left out, which can move the gradients at and beside Au. In our tests it moved some heavy elements' by next to nothing, and Bi's in Bi₂Se₃ by over half.", "The line was fitted to shifts from −1.47 to +2.45 mm/s, so one outside that range may be further off."], "values": {"sites": {"Au1": {"isomer_shift_mm_per_s": null, "quadrupole_splitting_mm_per_s": -1.45, "Vzz_1e21_V_per_m2": -13.7, "asymmetry": 0, "Vzz_axis": "along c"}, "Au2": {"isomer_shift_mm_per_s": null, "quadrupole_splitting_mm_per_s": -1.23, "Vzz_1e21_V_per_m2": -11.6, "asymmetry": 0, "Vzz_axis": "along c"}, "Au3": {"isomer_shift_mm_per_s": null, "quadrupole_splitting_mm_per_s": 1.6, "Vzz_1e21_V_per_m2": 13.8, "asymmetry": 0.76, "Vzz_axis": "at right angles to c"}}}, "structure": {"cell": {"a": 4.167, "c": 10.943}, "sites": [["Y", "2g", 0, 0.5, 0.2691], ["Mg", "1a", 0, 0, 0], ["Au", "1c", 0.5, 0.5, 0.5], ["Au", "1d", 0, 0, 0.5], ["Au", "2g", 0, 0.5, 0.8555], ["Si", "1b", 0.5, 0.5, 0], ["Si", "2g", 0, 0.5, 0.6373]], "relaxed_in": "r²SCAN", "starting_structure": "a calculated one from the Alexandria database"}, "ground_state": {"method": "r²SCAN", "program": "dft", "energy_above_hull_meV_per_atom": 52, "magnetic_order": "none"}, "notes_on_the_results": {"notes": ["The parameters are for atoms at rest. Velocities are for the γ ray of 77.3 keV. The splitting has the sign of eQVzz, for the ground level's tabulated quadrupole moment Q of +547 mb (Stone, IAEA, INDC(NDS)-0833, 2021). A site's number counts its element's sites in the structure's order.", "At Au1 the isomer shift comes out as +2.21 mm/s.", "At Au2 the isomer shift comes out as +2.20 mm/s.", "At Au3 the isomer shift comes out as +4.64 mm/s.", "By Löwdin's projections in the DFT code, Au1's d orbitals hold 9.58 electrons, and dxy + dx²−y² − (dxz + dyz)/2 − dz² is +0.05, with z along the axis of Vzz; Au2's d orbitals hold 9.58 electrons, and dxy + dx²−y² − (dxz + dyz)/2 − dz² is +0.04, with z along the axis of Vzz; Au3's d orbitals hold 9.59 electrons, and dxy + dx²−y² − (dxz + dyz)/2 − dz² is −0.06, with z along the axis of Vzz. These counts move charge from anions to cations, so they compare only between sites with like neighbours, and to about 0.03 electron. A positive imbalance makes Vzz more positive, but uneven p orbitals, which aren't counted, often outweigh it.", "The isomer shift is against a source in Pt, from the density at the nucleus by a straight line that is fitted to the measured shifts of 12 sites. It misses those by nearly a fifth of their range, so the shift isn't given as a value."]}, "run_times": {"this_property": ["r²SCAN single point with electric field gradients (10 atoms, 2,000 k-points): 2.7 min on 4 vCPUs (Intel Xeon).", "r²SCAN single point with electric field gradients on a coarser k-mesh as a check (10 atoms, 968 k-points): 36 s on 4 vCPUs (Intel Xeon).", "r²SCAN single point (10 atoms, 432 k-points): 30 s on 4 vCPUs (AMD EPYC).", "Together these used 15 vCPU-minutes."]}}